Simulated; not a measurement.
{"conductor": "Nb3Al (A15)", "space_group": "Pm-3n (223)", "shape": "a free-standing wire along [110]", "atoms_in_the_bare_cut's_repeat": "Al2Nb5", "nominal_diameter_nm_at_r²SCAN's_lattice": 0.46, "series": ["The wires of Nb3Al (A15) along [110]"], "about": "The ballistic conductance counts the channels that are open along the current, with the atoms at rest. It's the most that this perfect periodic structure could pass, with ideal contacts, and isn't a resistivity: a real line conducts far less once it's longer than a mean free path, and roughness can scatter its surface's states most.", "method": "Plane-wave PAW DFT in VASP, in r²SCAN, PBEsol and RPBE, at 450 eV, with the datasets Al and Nb_pv, about 11 Å of vacuum and no dipole correction. The structure is r²SCAN's, and in PBEsol and RPBE it's scaled evenly to that method's own bulk volume, without being relaxed again. The self-consistent run, which gives the work function, has a Gaussian smearing of 0.06 eV, and k-points that span 60 Å or more. In its fixed potential we took the bands and their slopes at 36 k-points in r²SCAN, on a mesh that is 4 times as fine near the Fermi level. Our own script then continued each level linearly across its cell of that mesh, found the chemical potential at 300 K, and averaged the number of open channels over the electrons' energies. The bulk's values are calculated likewise, along the same direction. The nominal diameter and cross-section are those of a cylinder that holds the conductor's atoms at the bulk's mean volume for an atom. The excess energy is at 0 K, over as much of the bulk crystal as its atoms make, with the rest as Al metal. That is a lower bound, as the conductor may form a richer compound before it can stand beside that element. 1 fΩ m² is 10⁻¹⁵ Ω m², and one quantum is 77.5 µS.", "structure_found_by": "Of the round cuts of about this diameter through the crystal, we took the one that breaks the fewest bonds for its girth and keeps near the formula, by a count of bonds and not by DFT. It keeps r²SCAN's bulk lattice along its axis, in the shortest repeat. PBEsol relaxed all its atoms, both as cut and from a shaken start with no symmetry. The shaken one ended no lower, to within 4 meV, so r²SCAN then relaxed the other. Longer repeats and other packings weren't searched, so it needn't be the lowest form, and a real wire might reconstruct or break up. r²SCAN's relaxation has 0.1 eV of smearing, and k-points that span 80 Å or more. With those it also tried a start with parallel moments and one with mixed signs. The cell is 0.225 eV lower with moments, so it was relaxed again with them, and the other methods start from those. Each method's final run also started from larger moments, whose state is taken, with no further relaxation, if it's over 3 meV lower. r²SCAN was also searched again with its final run's settings, from parallel and mixed moments, and the lowest settled state is taken if it's over 3 meV lower, in that method alone and with no further relaxation. Another magnetic order may be lower still.", "tests": "Our sums gave free electrons' exact conductance within 1% in one, two and three dimensions, but they can miscount at a node or a small gap, usually upwards, unless the mesh there is very fine. Several metals' bulk conductances are within about 1% of those that a second code, our DFT code, gave by another method, and CoSi's and CuAl2's within 3%. A finer mesh moved most tested bulks' by at most about 1%. In six wires, of Cu, Ru, Mo, NiAl, CoSi and NbAs, a cutoff of 600 eV, 5 Å more vacuum or denser k-points in the self-consistent run moved r²SCAN's conductance by at most 1.3%, its excess energy by 0.2% and its work function by 0.09 eV (2%). Two other settings matter more. ", "lab_check": "The conductance hasn't been checked against measurements. The work functions missed our check, on 24 clean faces of ten elements, in films of 1.5 nm or more, against Derry, Kern and Worth's recommended values (as arXiv:1902.07811 quotes them). On average r²SCAN's were 0.28 eV (5.9%) off, PBEsol's 0.20 eV (4.2%) and RPBE's 0.41 eV (8.7%), mostly too low, where our mark was 5%. Their changes between faces were 38 to 43% off, against a mark of 35%, though about 89% had the right sign.", "doubts": ["Some of these results are doubtful; see the notes after them."], "results": {"r²SCAN": {"ballistic_conductance_along": {"[110]": {"in_quanta_of_2e2_over_h": 0.0151, "per_area_of_the_cross_section_per_fOhm_m2": 0.007, "the_bulk's_per_fOhm_m2": 1.0, "over_the_bulk's": 0.0069, "quanta_with_the_chemical_potential_shifted_by_eV": {"-0.2": 1.07, "-0.1": 0.264, "+0.1": 0.182, "+0.2": 0.548}, "conductivity_over_the_bulk's_if_all_states_had_one_lifetime": 0.0033}}, "gap_eV": 0.22, "density_of_states_at_the_chemical_potential_per_eV_and_atom_of_the_conductor": 0.0244, "the_bulk's_density_of_states": 1.75, "work_function_eV": 3.81, "excess_energy_eV_per_atom": 2.262, "excess_energy_per_nominal_surface_J_m2": 2.38, "moments_in_the_atoms'_spheres_muB": {"least": -0.23, "most": 1.81, "sum": 2.11}}, "PBEsol": {"lengths_scaled_by": 0.9917, "ballistic_conductance_along": {"[110]": {"in_quanta_of_2e2_over_h": 1.19, "per_area_of_the_cross_section_per_fOhm_m2": 0.558, "the_bulk's_per_fOhm_m2": 0.994, "over_the_bulk's": 0.562, "quanta_with_the_chemical_potential_shifted_by_eV": {"-0.2": 0.725, "-0.1": 1.23, "+0.1": 0.968, "+0.2": 0.68}, "percent_in_the_up_spin": 59, "conductivity_over_the_bulk's_if_all_states_had_one_lifetime": 0.511}}, "density_of_states_at_the_chemical_potential_per_eV_and_atom_of_the_conductor": 1.17, "the_bulk's_density_of_states": 1.7, "work_function_eV": 3.9, "excess_energy_eV_per_atom": 2.385, "excess_energy_per_nominal_surface_J_m2": 2.55, "moments_in_the_atoms'_spheres_muB": {"least": -0.06, "most": 1.15, "sum": 1.51}}, "RPBE": {"lengths_scaled_by": 1.0073, "ballistic_conductance_along": {"[110]": {"in_quanta_of_2e2_over_h": 0.826, "per_area_of_the_cross_section_per_fOhm_m2": 0.376, "the_bulk's_per_fOhm_m2": 0.989, "over_the_bulk's": 0.381, "quanta_with_the_chemical_potential_shifted_by_eV": {"-0.2": 1.23, "-0.1": 0.847, "+0.1": 0.633, "+0.2": 0.741}, "percent_in_the_up_spin": 59, "conductivity_over_the_bulk's_if_all_states_had_one_lifetime": 0.324}}, "density_of_states_at_the_chemical_potential_per_eV_and_atom_of_the_conductor": 0.824, "the_bulk's_density_of_states": 1.91, "work_function_eV": 3.7, "excess_energy_eV_per_atom": 2.003, "excess_energy_per_nominal_surface_J_m2": 2.07, "moments_in_the_atoms'_spheres_muB": {"least": -0.1, "most": 1.43, "sum": 1.84}}, "PBEsol+SOC": {"no_result": "It's magnetic in PBEsol, and we added spin–orbit coupling only where there are no moments."}}, "agreement_on_the_conductance_per_area": {"[110]": {"range_across_methods_as_percent_of_their_mean": 176, "it_is": "below the bulk's in every method"}}, "inside_the_wire": {"about": "In r²SCAN.", "a_bond_joins_atoms_of_the_ideal_cut_within_A": 3.49, "percent_of_the_bulk's_bonds_lost": 62, "mean_change_in_a_bond's_length_percent": -6.1, "widest_distance_across_between_nuclei_A": 3.9, "percent_of_atoms_that_lost_a_bond": 100}, "structure_in_r²SCAN": {"repeat_A": [[7.3608, 0.0, 0.0]], "currents'_directions": {"[110]": [1.0, 0.0, 0.0]}, "atoms_A": [["Nb", 0.953, 3.493, 6.798], ["Al", 3.597, 2.596, 6.798], ["Nb", 5.586, 4.182, 8.032], ["Nb", 5.586, 4.182, 5.565], ["Nb", 2.85, 5.086, 6.798], ["Nb", 6.214, 2.036, 6.798], ["Al", 0.056, 5.902, 6.798]], "their_moments_muB": [-0.24, -0.01, 0.13, 0.13, 1.81, 0.23, 0.05]}, "notes_on_the_results": {"doubts": ["It has moments in r²SCAN, unlike the bulk in these runs. r²SCAN tends to overestimate a metal's moments, so they may be too large or spurious.", "In r²SCAN it has a gap, so only thermal carriers conduct, and their number is very unsure, as these functionals usually underestimate gaps. The work function is then counted from within that gap."]}, "run_times": ["r²SCAN relaxation of a bulk crystal, in VASP, 4 runs (1 to 8 atoms): 12 to 96 s each on 16 vCPUs (AMD EPYC).", "r²SCAN bands of a bulk crystal, in VASP (8 atoms): 322 s on 32 vCPUs (AMD EPYC).", "PBEsol relaxation of a bulk crystal, in VASP, 4 runs (1 to 8 atoms): 6 to 52 s each on 16 vCPUs (AMD EPYC).", "PBEsol bands of a bulk crystal, in VASP (8 atoms): 122 s on 32 vCPUs (Intel Xeon).", "RPBE relaxation of a bulk crystal, in VASP, 4 runs (1 to 8 atoms): 6 to 53 s each on 16 vCPUs (AMD EPYC).", "RPBE bands of a bulk crystal, in VASP (8 atoms): 113 s on 32 vCPUs (AMD EPYC).", "PBEsol bands with spin–orbit coupling of a bulk crystal, in VASP (8 atoms): 656 s on 32 vCPUs (AMD EPYC).", "PBEsol relaxation of a wire, in VASP, 2 runs (7 atoms): 179 to 210 s each on 16 vCPUs (AMD EPYC, Intel Xeon).", "r²SCAN relaxation of a wire, in VASP, 2 runs (7 atoms): 374 to 499 s each on 16 vCPUs (AMD EPYC).", "r²SCAN single point of a wire, in VASP, 5 runs (7 atoms): 436 to 1,143 s each on 16 vCPUs (AMD EPYC, Intel Xeon).", "r²SCAN relaxation of a wire, in VASP, which ended unfinished (7 atoms): 1,688 s on 16 vCPUs (AMD EPYC).", "r²SCAN bands of a wire, in VASP (7 atoms): 2,243 s on 16 vCPUs (AMD EPYC).", "r²SCAN single point of a bulk crystal, in VASP, 2 runs (1 to 8 atoms): 20 to 308 s each on 16 vCPUs (AMD EPYC).", "PBEsol bands of a wire, in VASP (7 atoms): 644 s on 16 vCPUs (AMD EPYC).", "PBEsol single point of a wire, in VASP (7 atoms): 191 s on 16 vCPUs (AMD EPYC).", "PBEsol single point of a bulk crystal, in VASP, 2 runs (1 to 8 atoms): 5 to 181 s each on 16 vCPUs (AMD EPYC, Intel Xeon).", "RPBE bands of a wire, in VASP (7 atoms): 533 s on 16 vCPUs (AMD EPYC).", "RPBE single point of a wire, in VASP (7 atoms): 123 s on 16 vCPUs (AMD EPYC).", "RPBE single point of a bulk crystal, in VASP, 2 runs (1 to 8 atoms): 37 to 131 s each on 16 vCPUs (AMD EPYC, Intel Xeon)."]}